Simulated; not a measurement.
{"formula": "Nd3NiGaS7", "space_group": "P6_3", "property": "orbital make-up of the electronic states", "method": {"name": "r²SCAN, with Löwdin's projections of the states", "program": "our DFT code", "known_error": "In our tests on 61 crystals, our DFT code and VASP agreed within 0.05 eV on a centre and 1 point on a share nine times in ten, but another choice of orbitals often changes a share by 10 to 60% of itself, and typically moves a centre by 0.1 eV, or by 0.3 for an early metal's d and 0.7 for a metal's p."}, "notes": ["Our DFT code projects the states on free atoms' orbitals, made orthogonal by Löwdin's method, and our own script averages over energy, so counts and shares are approximate.", "A shell's centre is the mean energy of the middle 80% of its filled states, over all its element's atoms, and its marks are the means around their 10% and 90% points. Its count includes its share of the bonds, so a formally empty shell has one too.", "Energies are from the valence-band top, and states are counted down to −12 eV, or −17 for Nd 5d, Ga 4s, Ga 4p and S 3p. A shell may have gaps between its marks, so its centre is a mean and needn't be a level. Weight in a distant band can pull a mark far out, and the centre too.", "The shares of the highest filled and the lowest empty state are means over any states that are degenerate with them. Those within 0.3 eV can differ, since a flatter band nearby can outweigh that state.", "The rest of the states lies in shells that aren't named, such as most elements' outer s, or in no orbital, as between the atoms. Most metals' empty p shells aren't projected on, so their neighbours' counts and shares take in part of that weight.", "The d shell of Nd is wide enough to take in part of the neighbours' states, so its weight in the filled states can be too high.", "The remaining notes are on the crystal's structure and ground state.", "Nd is calculated as trivalent, with its 4f electrons held in the core, so their moment and levels are left out. Its PAW file is pslibrary's, regenerated with an added f projector that was set by agreement with VASP.", "r²SCAN can choose the wrong magnetic order, or give one to a crystal that really has none."], "caution": "The crystal's structure or ground state is in some doubt; see the notes after the results.", "structure": {"cell": {"a": 9.881, "c": 6.208}, "sites": [["Nd", "6c", 0.1554, 0.3757, 0], ["Ni", "2a", 0, 0, 0.3222], ["Ga", "2b", "1/3", "2/3", 0.4235], ["S", "2b", "1/3", "2/3", 0.7846], ["S", "6c", 0.0915, 0.5686, 0.2765], ["S", "6c", 0.0962, 0.2265, 0.5836]], "relaxed_in": "r²SCAN", "starting_structure": "a calculated one from the Materials Project"}, "values": {"filled_shells": {"Nd 5d": {"electrons_per_atom": 1.8, "centre_eV": null, "lower_mark_eV": null, "upper_mark_eV": -1.1}, "Ni 3d": {"electrons_per_atom": 8.5, "centre_eV": -2.19, "lower_mark_eV": -4.1, "upper_mark_eV": -0.8}, "Ga 4s": {"electrons_per_atom": 0.9, "centre_eV": -7.78, "lower_mark_eV": -12.9, "upper_mark_eV": -4.5}, "Ga 4p": {"electrons_per_atom": 1.7, "centre_eV": null, "lower_mark_eV": null, "upper_mark_eV": -1.9}, "S 3p": {"electrons_per_atom": 4.7, "centre_eV": -2.28, "lower_mark_eV": -4.3, "upper_mark_eV": -0.7}}, "shares_within_0.3_eV_of_the_valence_band_top_percent": {"S 3p": 74, "Ni 3d": 19, "Nd 5d": 4, "the rest": 3}, "shares_within_0.3_eV_of_the_conduction_band_bottom_percent": {"Ni 3d": 62, "S 3p": 23, "Nd 5d": 9, "the rest": 5}, "shares_of_the_highest_filled_state_percent": {"S 3p": 79, "Ni 3d": 16, "Nd 5d": 3, "the rest": 2}, "shares_of_the_lowest_empty_state_percent": {"Ni 3d": 63, "S 3p": 20, "Nd 5d": 11, "the rest": 6}}, "ground_state": {"method": "r²SCAN", "program": "our DFT code", "energy_above_hull_meV_per_atom": 0, "magnetic_order_without_4f_moments": "antiferromagnetic"}, "notes_on_the_results": {"notes": ["Part of Nd 5d lies far down, among the s bands, which pull its lower mark down to −11.4 eV, and can pull its centre too, which comes out at −3.49 eV, so neither is given as a value.", "Part of Ga 4p lies far down, among the s bands, which pull its lower mark down to −12.0 eV, and can pull its centre too, which comes out at −6.18 eV, so neither is given as a value.", "The remaining notes are on the crystal's structure and ground state.", "Without a U, the gap in r²SCAN of a compound with moments on an open d shell can be several times too narrow."]}, "run_times": {"this_property": ["Our DFT code, r²SCAN single point with density of states (24 atoms, 36 k-points, 441-point k-mesh for the density of states, spin-polarised): 3.2 min on 16 vCPUs (AMD EPYC)."]}}